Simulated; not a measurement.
{"formula": "Mn2Sb", "space_group": "P4/nmm", "property": "magnetic moments under pressure", "method": {"name": "r²SCAN, from cells of slightly less and more volume with the shape and atoms relaxed, at 0 K", "program": "dft", "known_error": "In our tests of r²SCAN on three strongly magnetic metals, the net moment's fall with pressure was within 12% of the measured one in two of them, but three times too small in YFe₂, and in 29 crystals whose d ln m/d ln V was 1 or more, another meta-GGA found no magnetic order in half, and typically differed by a factor of two in the rest."}, "notes": ["r²SCAN can give V, Cr or Mn moments that are too large, or that the real metal lacks, and may then make it far too soft. In one test, on ten metals in which a third or more of the atoms were of those elements and had at least 1 μB, three bulk moduli were 24 to 43% below the measured ones, and the rest within 18%.", "The values leave out spin–orbit coupling.", "The remaining notes are on the crystal's structure and ground state.", "r²SCAN can give a metal moments that are too large, or that the real one lacks, and can choose the wrong order.", "r²SCAN's large moments on Mn made several metals' volumes over 5% too large in our tests."], "caution": "Some of these results are doubtful; see the notes after them.", "values": {"log_moment_slope_with_log_volume": 0.61, "hydrostatic_bulk_modulus_GPa": 47.9}, "structure": {"origin_choice": 2, "cell": {"a": 4.169, "c": 6.505}, "sites": [["Mn", "2a", 0.75, 0.25, 0], ["Mn", "2c", 0.25, 0.25, 0.2885], ["Sb", "2c", 0.25, 0.25, 0.7204]], "relaxed_in": "r²SCAN", "starting_structure": "a measured one from the Crystallography Open Database"}, "ground_state": {"method": "r²SCAN", "program": "dft", "energy_above_hull_meV_per_atom": 0, "magnetic_order": "ferrimagnetic", "kind_of_order_is_decided_in_this_method": false}, "notes_on_the_results": {"notes": ["With 2% less and more volume (steps of 0.02 in ln V), and the shape and atoms relaxed, in the same magnetic order, the pressure changes by +0.92 and −0.99 GPa, which is a bulk modulus of 47.9 GPa. Each 1% of volume changes a by 0.55% and c by −0.10%.", "The integral of the spin density's size, which is 2.76 μB per atom, changes by −1.31% when squeezed and by +1.12% when stretched, so d ln m/d ln V is 0.61. The net moment changes by +0.021 and −0.007 μB per formula unit.", "Its elastic constants give a hydrostatic bulk modulus of 44.4 GPa instead, so the modulus and any slopes are rough.", "The remaining notes are on the crystal's structure and ground state.", "Learned potentials relaxed some other structures of this formula and put them higher, and DFT didn't calculate them, so one may still be lower.", "The magnetic order is undecided, since the lowest states are too close to rank with confidence."]}, "run_times": {"this_property": ["r²SCAN relaxation in a fixed cell, 7 runs (6 atoms, 720 k-points, spin-polarised): from 8 s (1 step) to 15 s (4 steps) on 16 vCPUs (AMD EPYC), summing to 87 s."]}}